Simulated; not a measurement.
{"formula": "V2WMn", "space_group": "F-43m", "property": "optical response and colour of a metal", "method": {"name": "r²SCAN", "program": "dft", "known_error": "In our tests on 21 metals, its reflectance near 633 nm missed the measured one by 4 percentage points in the median, but by 19 to 28 in copper, TiN and AuAl₂, and in an earlier test by 38 in VN."}, "notes": ["The spectrum is that of independent particles, without local fields or spin–orbit coupling. The free electrons' damping isn't calculated, but taken as 0.1 eV. The transitions between bands are smeared by 0.1 eV, and their lifetimes, which would smooth peaks and dips, are left out.", "A reflectance is a flat surface's at normal incidence, and the colour is that of its mirror reflection in daylight. They and ε are means over polarisations. The film is free-standing and has that mean ε, and the sunlight is AM1.5G. The sphere is far smaller than the wavelength, and a value for a range is a mean over photon energy.", "These are the figures of the magnetic order that is given, and can change much with that order. The plasma energy and colour can be far off if the moments are false.", "The lowest plasmon is taken as the first energy at which ε₁ rises through zero with an ε₂ under 2, or under 5 if that zero is sharp. The strongest peak of energy loss can lie far higher. Over 8 eV ε₁ often grazes zero, so the plasmon can be many eV wide, and another zero could have counted. Its energy hasn't been tested against measurement.", "The remaining notes are on the crystal's structure and ground state.", "r²SCAN can give a metal moments that are too large, or that the real one lacks, and can choose the wrong order."], "structure": {"cell": {"a": 5.975}, "sites": [["V", "4a", 0, 0, 0], ["V", "4c", 0.25, 0.25, 0.25], ["W", "4b", 0.5, 0.5, 0.5], ["Mn", "4d", 0.75, 0.75, 0.75]], "relaxed_in": "r²SCAN", "starting_structure": "a calculated one from the Open Quantum Materials Database"}, "values": {"unscreened_plasma_energy_of_free_electrons_eV": 5.25, "lowest_plasmon_eV": 10.91, "interband_onset_eV": null, "reflectance_percent": {"450 nm": 58, "550 nm": 64, "633 nm": 63, "650 nm": 62}, "permittivity_at_633_nm": {"ε1": 3.9, "ε2": 41}, "interband_ε2": {"0.5 eV": 62, "0.75 eV": 43, "1 eV": 38, "1.25 eV": 41, "1.5 eV": 35, "2 eV": 40, "3 eV": 22, "5 eV": 17}, "colour_CIELAB": {"L*": 84, "a*": -2, "b*": 5, "C*": 5}, "sunlight_absorbed_by_an_opaque_piece_percent": 37, "daylight_through_a_10_nm_film_percent": 12, "absorption_of_a_small_sphere_in_water_um2_per_um3": {"400 to 700 nm": 9.5, "700 to 1350 nm": 3.5}, "mean_interband_ε2_from_800_to_2500_nm": 43}, "ground_state": {"method": "r²SCAN", "program": "dft", "energy_above_hull_meV_per_atom": 119, "magnetic_order": "ferrimagnetic"}, "notes_on_the_results": {"notes": ["The mean ε₁ first rises through zero at 0.98 eV, but with an ε₂ of 41 that is too damped to count as a plasmon. The lowest zero that is sharp, or has little loss, is the plasmon at 10.91 eV.", "The mean ε₂ of the transitions between bands is already over 1 at 0.3 eV, the lowest energy that is looked at, so no onset is given. A clear window, in which it stays under 1 just above the plasmon, is looked for only where the plasmon lies under 5 eV.", "The absorption of a small sphere of it in water has no strong, clear peak between 0.5 and 5 eV, but rises to 28 μm² per μm³ by 5 eV. The sphere's plasmon needs ε₁ near −3.5 and a small ε₂.", "The remaining notes are on the crystal's structure and ground state.", "Another structure of this formula, one built by analogy with a form of V₂CrMn, in space group Fm-3m, lies 46 meV per atom below the crystal."]}, "run_times": {"this_property": ["r²SCAN single point with independent-particle optics (4 atoms, 16×16×16 k-mesh, 66 bands, k·p interpolation between the k-points, spin-polarised): 2.9 min on 4 vCPUs (Intel Xeon)."]}}